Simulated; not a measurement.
{"formula": "CoNiZn6", "space_group": "I4/mmm", "property": "magnetic ground state among collinear orders", "method": {"name": "r²SCAN", "program": "dft", "known_error": "On metals of V to Ni other than oxides and halides in our tests, it told rightly whether a magnet has a net moment or is an antiferromagnet in 82 of 96, made strong magnets' net moments 14% too large on average, and gave moments to 13 of 22 that have no magnetic order. Its competing phases and elements may have used any of our builds. Put on one zero, their energies agreed within 0.13 meV per atom in nine of ten, but about one magnetic run in fifty ended in another state."}, "notes": ["The moments are spins alone, and a site's is that within a sphere whose radius is about 0.4 of its atom's shortest bond.", "r²SCAN puts the magnetic metals Cr, Fe and Co too low in energy beside many of their compounds, so one that has been made can seem unstable, most of all where that element is among its competing phases.", "Plain r²SCAN's moments in the antiferromagnetic metals that we tested were about right where the measured ones are large, but 1 to 2 μB too high where those are about 2 μB or less. Plain r²SCAN also gives moments, small or large, to many metals that have no magnetic order."], "caution": "Some of these results are doubtful; see the notes after them.", "structure": {"cell": {"a": 4.225, "c": 11.549}, "sites": [["Co", "2a", 0, 0, 0], ["Ni", "2b", 0, 0, 0.5], ["Zn", "4e", 0, 0, 0.2511], ["Zn", "8g", 0, 0.5, 0.1145]], "relaxed_in": "r²SCAN", "starting_structure": "a calculated one from the Alexandria database"}, "values": {"magnetic_order": "antiferromagnetic", "kind_of_order_is_decided_in_this_method": true, "net_moment_μB_per_formula_unit": 0.0, "site_moments_μB": {"Co": [1.56, -1.56]}, "list_of_orders": [{"order": "the ground state's order (spins opposed in all of the Co–Co pairs at 4.26 Å and half at 6.43 Å)", "energy_meV_per_magnetic_atom": -1.6}, {"order": "parallel spins", "energy_meV_per_magnetic_atom": 0}, {"order": "spins opposed in none of the Co–Co pairs at 4.26 Å and half at 6.43 Å", "energy_meV_per_magnetic_atom": 21}, {"order": "spins opposed in none of the Co–Co pairs at 4.26 Å and all at 6.43 Å", "energy_meV_per_magnetic_atom": 30}]}, "ground_state": {"method": "r²SCAN", "program": "dft", "energy_above_hull_meV_per_atom": 82}, "notes_on_the_results": {"notes": ["By their coarse meshes of k-points, the list's energies can be several meV off.", "The crystal's relaxation moved far from the starting structure.", "The crystal's relaxation began in space group Fmmm with 8 atoms in the primitive cell, and ended within 0.03 Å of the higher symmetry of space group I4/mmm.", "Spins are opposed in all of the Co–Co pairs at 4.22 Å and in none at 5.97 Å. The spins form alternating (1 −1 0) layers, 3.0 Å apart.", "This is the lowest state found from ten collinear starts. The list's distances and energies, per Co, are from rougher runs with fewer k-points, on the structure relaxed from parallel spins. With the two compared states relaxed and with the full k-points, this state lies 5.2 meV per Co below parallel spins. The list leaves out further states, from +87 up."]}}